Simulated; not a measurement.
{"formula": "LaAgZn3", "space_group": "Cmcm", "property": "Bader charges", "method": {"name": "r²SCAN, with Bader's analysis of the density", "program": "our DFT code", "known_error": "In our tests on over 100 crystals, our DFT code's and VASP's mean charges of an element differed by 0.01 e in the median, and by about 0.3 e at most, in perchlorates, where our DFT code's match a calculation with all the electrons."}, "notes": ["Sites are numbered by element in the order of the structure's list, and are given only where an element's atoms differ by 0.05 e or more.", "A Bader charge is not an oxidation state: in a salt it's usually smaller, and in an alloy it also counts how the atoms share the space.", "Our own script averages the atoms' charges, and gives any maximum of the density on a bond between two like atoms of a non-metal or metalloid to those atoms.", "Electrons between the atoms, as in an electride, count as an atom's unless the density has a maximum there."], "values": {"mean_charges_e": {"La": 1.53, "Ag": -0.7, "Zn": -0.28}, "charges_of_unlike_sites_e": {"Zn1": -0.48, "Zn2": -0.18}, "mean_basin_volumes_Å3": {"La": 23.6, "Ag": 23.0, "Zn": 18.1}}, "structure": {"cell": {"a": 6.491, "b": 10.483, "c": 5.925}, "sites": [["La", "4c", 0, 0.229, 0.25], ["Ag", "4c", 0, 0.8998, 0.25], ["Zn", "4c", 0, 0.6516, 0.25], ["Zn", "8e", 0.2972, 0, 0]], "relaxed_in": "r²SCAN", "starting_structure": "a calculated one from the Alexandria database"}, "ground_state": {"method": "r²SCAN", "program": "our DFT code", "energy_above_hull_meV_per_atom": 24, "magnetic_order": "none"}, "run_times": {"this_property": ["Our DFT code, r²SCAN single point with Bader charges (10 atoms, 448 k-points): 40 s on 4 vCPUs (AMD EPYC)."]}}